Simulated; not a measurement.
{"formula": "Ca2Au3Sn5", "space_group": "Cmc2_1", "property": "orbital make-up of the electronic states", "method": {"name": "r²SCAN, with Löwdin's projections of the states", "program": "our DFT code", "known_error": "In our tests on 61 crystals, our DFT code and VASP agreed within 0.05 eV on a centre and 1 point on a share nine times in ten, but another choice of orbitals often changes a share by 10 to 60% of itself, and typically moves a centre by 0.1 eV, or by 0.3 for an early metal's d and 0.7 for a metal's p."}, "notes": ["Our DFT code projects the states on free atoms' orbitals, made orthogonal by Löwdin's method, and our own script averages over energy, so counts and shares are approximate.", "A shell's centre is the mean energy of the middle 80% of its filled states, over all its element's atoms, and its marks are the means around their 10% and 90% points. Its count includes its share of the bonds, so a formally empty shell has one too.", "Energies are from the Fermi level, and states are counted down to −12 eV, or −17 for Sn 5s and Sn 5p. A shell may have gaps between its marks, so its centre is a mean and needn't be a level. Weight in a distant band can pull a mark far out, and the centre too.", "Densities of states are of both spins, and are converged to about 5%, except beside narrow peaks and in dips. Those at the Fermi level are averaged over about 0.1 eV, so beside a steep edge they take in its tail.", "The rest of the states lies in shells that aren't named, such as most elements' outer s, or in no orbital, as between the atoms. Most metals' empty p shells aren't projected on, so their neighbours' counts and shares take in part of that weight.", "The empty d shell of Ca is projected on for the shares, and not for the counts.", "The d shell of Ca is wide enough to take in part of the neighbours' states, so its weight at the Fermi level can be too high.", "These states are calculated without spin–orbit coupling, which would split Au 5d and Sn 5p.", "The remaining notes are on the crystal's structure and ground state.", "r²SCAN puts grey tin, the reference for Sn, about 0.1 eV per atom too far below white tin, the metal (against the real difference in Mehl et al., arXiv:2010.07168). So a metal's formation energy can be about 0.1 eV too high for each Sn atom, as our fit to measured intermetallics also finds, with a wide scatter. That changes its energy above the hull only where elemental Sn is a competing phase."], "values": {"filled_shells": {"Au 5d": {"electrons_per_atom": 9.6, "centre_eV": -5.36, "lower_mark_eV": -6.3, "upper_mark_eV": -4.1}, "Sn 5s": {"electrons_per_atom": 1.7, "centre_eV": -7.3, "lower_mark_eV": -10.0, "upper_mark_eV": -2.1}, "Sn 5p": {"electrons_per_atom": 2.9, "centre_eV": -3.29, "lower_mark_eV": -7.1, "upper_mark_eV": -0.7}}, "states_at_the_fermi_level_per_eV_per_atom": 0.35, "mean_states_per_eV_per_atom_in_ranges_from_the_fermi_level": {"−1.5 to 0 eV": 0.36, "−0.3 to 0 eV": 0.33, "0 to 0.3 eV": 0.36, "0 to 1.5 eV": 0.43}, "shares_at_the_fermi_level_percent": {"Sn 5p": 54, "Ca 3d": 14, "Sn 5s": 13, "Au 5d": 8, "the rest": 11}, "states_at_the_fermi_level_per_eV_per_atom_of_its_element": {"Ca 3d": 0.24, "Au 5d": 0.088, "Sn 5s": 0.093, "Sn 5p": 0.37}}, "structure": {"cell": {"a": 4.53, "b": 27.44, "c": 7.802}, "sites": [["Ca", "4a", 0, 0.023, 0], ["Ca", "4a", 0, 0.3267, 0.0304], ["Au", "4a", 0, 0.1057, 0.7347], ["Au", "4a", 0, 0.2704, 0.5285], ["Au", "4a", 0, 0.4532, 0.7866], ["Sn", "4a", 0, 0.0985, 0.3678], ["Sn", "4a", 0, 0.206, 0.2354], ["Sn", "4a", 0, 0.2049, 0.8193], ["Sn", "4a", 0, 0.3808, 0.4951], ["Sn", "4a", 0, 0.4517, 0.1658]], "relaxed_in": "r²SCAN", "starting_structure": "a calculated one from the Alexandria database"}, "ground_state": {"method": "r²SCAN", "program": "our DFT code", "energy_above_hull_meV_per_atom": 68, "magnetic_order": "none"}, "notes_on_the_results": {"notes": ["Within 1.5 eV of the Fermi level the density of states, per eV and atom and averaged over about 0.1 eV, is highest (0.53) at +1.00 eV. Within 1.5 eV of the Fermi level it is lowest (0.24) at −0.75 eV."]}, "run_times": {"this_property": ["Our DFT code, r²SCAN single point with density of states, 2 runs (20 atoms, 320 k-points, 2,025-point k-mesh for the density of states): 7.8 to 8.1 min each on 16 vCPUs (Intel Xeon).", "Of these, the runs added for the analysis of the shells (methods run: r²SCAN) used 2.1 vCPU-hours.", "Of these, the runs added for the analysis of the Fermi level (methods run: r²SCAN) used 2.1 vCPU-hours.", "A calculation may also rest on runs that weren't added for it."]}}